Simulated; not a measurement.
{"property": "XPS core-level shifts at a defect", "host": "wurtzite AlN", "formula": "AlN", "space_group": "P6_3mc", "defect": "Pd on a site of Al", "symbol": "Pd_Al(-3)", "charge": -3, "series": ["Core-level shifts of the host's atoms around a guest on a site of Al in wurtzite AlN"], "method": "Every value is calculated by DFT, and not measured, in the plane-wave PAW program VASP 6.6.1. The cell has 160 sites, on a lattice from r²SCAN in our DFT code, with one mean-value k-point, a cutoff of 410 eV and the PAW files Al_GW, N and Pd. The start is the lowest state of this charge in an earlier search of many sites, shapes and spins, in r²SCAN and HSE06. Its relaxation is in the meta-GGA r²SCAN, as a closed shell. That state's bonds, charges and core levels are used to choose at most three atoms, within 5.5 Å of the defect. On that structure, r²SCAN, the screened hybrid HSE06 and the GGA PBEsol give each one's binding energy as the difference of two total energies (ΔSCF), without and with a whole core hole. Its electron leaves the cell, the valence electrons relax, and the atoms and the other core electrons are held. The hole has no spin, and there is no spin–orbit coupling. Such an energy holds a constant of the PAW file, so only its shift is given, from a reference in the same supercell. Our own code aligns each cell with the perfect one by its far atoms' core levels, and takes out the potential of a charged defect's images, as Kumagai and Oba's point charges (Phys. Rev. B 89, 195205) in the crystal's calculated static permittivity. Bader charges are from critic2, with the smooth valence density summed in the whole density's basins, so they can differ from all-electron ones. The warm-ups start from neutral atoms' density, which in a charged cell draws a harmless warning from VASP's mixer (BRMIX).", "definitions": "A positive shift is to a higher binding energy. It's that between two peaks of one sample, with one Fermi level, in the limit of few defects. A defect that moves the Fermi level also moves all the peaks together, which isn't counted. A charged defect's own potential is counted, with no screening by free carriers or by a nearby defect of the other sign. The initial-state part is from the Kohn–Sham core level in the ground state, and the screening part is the rest, which is negative where the electrons screen the hole better than at the reference. The final state is the one that an SCF with a closed shell reached, and there are no satellites, widths or intensities. Few atoms lie beside a dilute defect, so a shift doesn't show that its peak could be seen. A small v is a vacancy.", "lab_check": "This method missed its lab check, whose mark was a mean miss of 25%. On 36 shifts of a host's atom with one or two known bonds changed, r²SCAN's mean miss was 0.63 eV, or 56% of the measured shifts' mean size (59% in HSE06 and 52% in PBEsol). Of the 34 that were measured at 0.3 eV or more, it gave 33 the right sign and 1 almost no shift, but it gave the smaller shift of Si–H in silicon the wrong sign. All are lines of O, C, Si, Ge or As, so no metal's line was checked, and none was measured at a lone defect in a bulk crystal. They are of the same bond at a surface, at an interface or in a film, where its strain, screening and charge differ. Our shift was too large in 13 of the 14 where our defect was charged (mostly O–H), and too small in 15 of the 22 where it was neutral. On 6 shifts between two forms of a guest, mostly in heavily doped or implanted samples, r²SCAN's mean miss was 2.55 eV (89%), with every sign right. Most of that miss is from two shifts in SiO₂ between forms of opposite charge, which it made about 2.5 times too large.", "known_error": "In our tests in r²SCAN, a cell about twice as large moved 35 shifts at 16 charged defects by a mean 0.02 eV (1.5% of their mean size) and at most 0.08, and 12 shifts at 6 neutral ones by a mean 0.04 eV (6%) and at most 0.15, at a deep defect in silicon. A cutoff of 600 eV with harder PAW files for the light elements moved 20 shifts by a mean 0.01 eV (0.7%). Like atoms' core levels in the perfect cells differ by up to 0.04 eV, and mostly by under 0.01, so a shift of under 0.1 eV means little. Searching 47 defects again, with three times the random moves, found a state that was over 0.1 eV lower at 5 of their 154 stable charges (3%), all in oxides.", "notes": ["Pd's own line isn't given, as this defect is the reference for Pd's other forms in this crystal.", "In our tests on a few gas molecules, the frozen core of this PAW file for Al put two Al 2p shifts a mean 0.15 eV (12%) off all-electron ΔSCF's in PySCF."], "lines": [{"line": "N 1s", "atom": "N3", "which": "the N whose bonds the defect changes most, or one of several such, which is on or near a site of its own, 2.2 Å from the nearest part of the defect", "neighbours_in_r²SCAN": "3 Al at 1.79 to 1.80 Å and 1 Pd at 2.19 Å", "Bader_charge_in_r²SCAN_e": -2.22, "against": "the line of N in the perfect crystal", "shift_eV": {"r²SCAN": -2.63, "HSE06": -2.64, "PBEsol": -2.46}, "agreement_between_methods": "The three methods agree on the sign. They span 0.18 eV, or 7% of their mean size.", "parts_in_r²SCAN_eV": {"initial_state": -2.38, "screening": -0.25}, "alignment_and_images_included_in_r²SCAN_eV": -1.13, "reference_sites_in_r²SCAN": [{"neighbours": "4 Al at 1.89 to 1.90 Å", "Bader_charge_e": -2.4}]}, {"line": "Al 2p", "atom": "Al6", "which": "the Al whose bonds the defect changes most, or one of several such, which is on or near a site of its own, 2.6 Å from the nearest part of the defect", "neighbours_in_r²SCAN": "4 N at 1.84 to 1.98 Å and 1 Pd at 2.58 Å", "Bader_charge_in_r²SCAN_e": 2.39, "against": "the line of Al in the perfect crystal", "shift_eV": {"r²SCAN": -1.66, "HSE06": -1.62, "PBEsol": -1.6}, "agreement_between_methods": "The three methods agree on the sign. They span 0.06 eV, or 4% of their mean size.", "parts_in_r²SCAN_eV": {"initial_state": -1.5, "screening": -0.16}, "alignment_and_images_included_in_r²SCAN_eV": -1.13, "reference_sites_in_r²SCAN": [{"neighbours": "4 N at 1.89 to 1.90 Å", "Bader_charge_e": 2.4}]}], "structure_in_r²SCAN": {"shape": "One Pd lies 0.45 Å from a 4-fold site of Al, with 4 N at 2.19 to 2.41 Å and 1 Al at 2.58 Å. Of the host's other atoms, these have drawn together: Al–N from 3.08 to 2.16 Å.", "largest_force_eV_per_Å": 0.03, "triplet_above_the_closed_shell_at_this_structure_and_k_point_eV": 3.01, "nearest_and_most_shifted_atoms": {"columns": "atom, x, y and z (Å from the defect's middle), Bader charge (e), and initial-state shift (eV; Al 2p and N 1s) from its own site in the perfect crystal, or for one of the defect's own atoms from its reference", "rows": ["Pd1 0.000 0.000 0.000 -0.29 –", "N2 -0.003 -0.296 2.172 -2.27 -1.92", "N3 -0.003 1.872 -1.145 -2.22 -2.38", "N4 -1.752 -1.264 -1.070 -2.28 -2.51", "N5 1.748 -1.268 -1.071 -2.28 -2.51", "Al6 -0.003 1.541 2.064 +2.39 -1.50", "Al7 1.529 2.410 -0.367 +2.39 -1.64", "Al8 -1.534 2.411 -0.365 +2.39 -1.64", "Al9 1.580 -1.161 2.134 +2.40 -1.45", "Al10 -1.587 -1.160 2.134 +2.39 -1.45", "Al11 3.052 -0.242 -0.378 +2.40 -1.61", "Al12 -3.058 -0.240 -0.378 +2.40 -1.61", "Al13 -0.002 1.563 -2.907 +2.40 -1.62", "Al14 1.545 -2.913 -0.389 +2.40 -1.59", "Al15 -1.551 -2.911 -0.390 +2.39 -1.59", "N16 1.575 2.487 1.545 -2.41 -1.30"]}, "primitive_cell_Å": ["3.1071 0.0000 0.0000", "-1.5536 2.6908 0.0000", "0.0000 0.0000 4.9789"], "supercell_matrix": [[-4, 0, 0], [1, -2, 2], [2, 5, 0]], "nearest_image_Å": 12.4}, "run_times": ["r²SCAN relaxation in VASP, with core levels and a triplet's single point (160 atoms): 561 s on 16 vCPUs (AMD EPYC).", "r²SCAN relaxation of the perfect cell in VASP, with core levels (160 atoms): 205 s on 16 vCPUs (AMD EPYC).", "r²SCAN single point in VASP, and its Bader charges in critic2, 2 runs (160 atoms): 163 to 245 s each on 16 vCPUs (AMD EPYC, Intel Xeon).", "r²SCAN single points without a core hole and with each, in VASP, from a semilocal warm-up, 3 runs (160 atoms): 252 to 371 s each on 16 vCPUs (AMD EPYC, Intel Xeon).", "HSE06 single point without a core hole, in VASP, from a semilocal warm-up, 2 runs (160 atoms): 406 to 627 s each on 16 vCPUs (AMD EPYC, Intel Xeon).", "HSE06 single point with a core hole, in VASP, from a semilocal warm-up, 4 runs (160 atoms): 383 to 698 s each on 16 vCPUs (AMD EPYC).", "PBEsol single points without a core hole and with each, in VASP, from a semilocal warm-up, 3 runs (160 atoms): 89 to 308 s each on 16 vCPUs (AMD EPYC, Intel Xeon).", "PBEsol single point without a core hole, in VASP, from a semilocal warm-up (160 atoms): 59 s on 16 vCPUs (Intel Xeon)."]}